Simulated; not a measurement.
{"formula": "Na3GaS3", "space_group": "P2_1/c", "property": "refractive index and optical absorption", "method": {"name": "r²SCAN by independent particles, moved to HSE06's gap, without excitons, local fields, phonons or spin–orbit coupling", "program": "dft", "known_error": "In our tests on 54 crystals with direct gaps over 1.2 eV, it missed the refractive index measured below the gap by 3% on average, while Abbe numbers were about a quarter too high, and absorption near the edge was often only half the measured."}, "notes": ["The onsets share the error of HSE06's gap. In our tests on 150 semiconductors to which it gave 1 to 4 eV, HSE06 missed the measured gap by 0.3 eV on average, and was up to about 1 eV too narrow in ionic ones.", "The remaining notes are on the crystal's structure and ground state.", "The gap in r²SCAN is typically 20 to 30% too narrow, by our tests."], "structure": {"cell": {"a": 7.17, "b": 6.903, "c": 14.47, "beta": 118.94}, "sites": [["Na", "4e", 0.0672, 0.0365, 0.29], ["Na", "4e", 0.2722, 0.5044, 0.6104], ["Na", "4e", 0.3076, 0.0043, 0.6012], ["Ga", "4e", 0.332, 0.6416, 0.4168], ["S", "4e", 0.0491, 0.7447, 0.9258], ["S", "4e", 0.3431, 0.7417, 0.2725], ["S", "4e", 0.3538, 0.1969, 0.9302]], "relaxed_in": "r²SCAN", "starting_structure": "a calculated one from the Materials Project"}, "values": {"refractive_index_at_long_wavelengths": 1.98, "electronic_permittivity": 3.92, "refractive_index_at_589_nm": 2.05, "refractive_index_at_589_nm_by_polarisation": {"along b": 2.03, "at 51° from a": 2.05, "at 22° from c": 2.06}, "birefringence_at_long_wavelengths": 0.031, "birefringence_at_589_nm": 0.036, "abbe_number": 20, "onset_of_direct_absorption_at_1_per_μm_eV": 4.07, "onset_above_band_gap_eV": 0.09, "onset_of_direct_absorption_at_10_per_μm_eV": 4.56, "direct_absorption_at_589_nm_per_μm": 0, "efficiency_of_an_ideal_solar_cell_0.5_μm_thick_by_direct_absorption_percent": 0.0}, "ground_state": {"method": "r²SCAN", "program": "dft", "energy_above_hull_meV_per_atom": 0, "magnetic_order": "none"}, "notes_on_the_results": {"notes": ["Every transition is moved up by 0.45 eV, which makes the least direct gap 4.04 eV, as in HSE06. The band gap in HSE06 is 3.98 eV, and without phonons nothing is absorbed between the two.", "The transition across r²SCAN's least direct gap, at Γ, is allowed: its Kane energy 2|p|²/m is 5.78 eV, as a mean over polarisations. That is summed over the 2 transitions within about 0.03 eV of the lowest. Another strong transition lies only 0.08 eV higher, and isn't counted.", "The polarisations' onsets lie close together: their spread, from where one reaches 1 per μm to where all do, is 0.08 eV.", "Up to 11 eV, the mean ε₂, smoothed, has a peak of 7.6 at 7.6 eV."]}, "run_times": {"this_property": ["HSE06 single point with band energies (28 atoms, 8 k-points, bands at 6 k-points): 49 s on 16 vCPUs (AMD EPYC).", "r²SCAN single point with independent-particle optics, 2 runs (28 atoms, 36 k-points): 22 s (1 k-point for the optics, 60 empty bands) and 8.9 min (117 empty bands) on 16 vCPUs (AMD EPYC).", "Together these used 2.7 vCPU-hours."]}}